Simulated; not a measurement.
{"formula": "ZnGeP2", "space_group": "I-42d", "property": "point defect", "of": {"defect": "P on Zn's site"}, "method": {"name": "HSE06 supercell at one k-point, with the atoms held where r²SCAN left them after a search in PBEsol, and corrected for its size", "program": "VASP 6.6.1, with our DFT code for the band gap and the permittivities, and pydefect 0.10.1 for the correction", "known_error": "This sort of defect wasn't checked systematically, but donors' levels deeper than 0.1 eV were 0.3 eV from measured ones on average, and anion vacancies' 0.5 eV."}, "notes": ["Charges from +3 to −3 were calculated, in a supercell of 48 atoms whose images lie 10.1 Å apart. There, at one mean-value k-point, away from Γ, VASP relaxed 24 defect structures with PBEsol, and then, with r²SCAN, the best at each charge that the defect held. A relaxation stops, often at its first step in the second functional, once it is predicted to gain under 4 meV more in the first or 8 meV in the second, and that gain is counted. One that runs out of steps may have up to 50 meV left. The size correction (after Kumagai and Oba) uses a static permittivity of 12.1 to 12.4 by axis.", "Only the nearest neighbours are listed, so longer bonds may be left out.", "The remaining notes are on the crystal's structure and ground state.", "The gap in r²SCAN is typically 20 to 30% too narrow, by our tests."], "caution": "Some of these results are doubtful; see the notes after them.", "values": {"host_band_gap_eV": 1.89, "stable_charges": [3, 2, 1, 0, -1], "transition_levels": [{"charges": "+3/+2", "above_valence_band_eV": 0.2, "below_conduction_band_eV": 1.69}, {"charges": "+2/+1", "above_valence_band_eV": 0.49, "below_conduction_band_eV": 1.4}, {"charges": "+1/0", "above_valence_band_eV": 1.22, "below_conduction_band_eV": 0.67}, {"charges": "0/-1", "above_valence_band_eV": 1.34, "below_conduction_band_eV": 0.55}]}, "structure": {"cell": {"a": 5.447, "c": 10.73}, "sites": [["Zn", "4a", 0, 0, 0], ["Ge", "4b", 0, 0, 0.5], ["P", "8d", 0.2542, 0.25, 0.125]], "relaxed_in": "r²SCAN", "starting_structure": "a measured one from the Crystallography Open Database"}, "ground_state": {"method": "r²SCAN", "program": "our DFT code", "energy_above_hull_meV_per_atom": 0, "magnetic_order": "none"}, "notes_on_the_results": {"notes": ["VASP then ran HSE06 on seven of the defect's structures and on the perfect cell, with the atoms held. Those are the states that were stable in r²SCAN or might become so, and the hybrid hasn't tested any other charge. The valence-band top is the perfect cell's highest level, moved by r²SCAN's step from its k-point to the true top, and the gap of 1.9 eV is HSE06's by our DFT code.", "As the Fermi level rises through the gap, the defect's charge goes from +3 to +2, then +1, then 0, then −1. (+3/+2) lies 0.20 eV above the valence-band top and 1.69 eV below the conduction-band bottom. (+2/+1) lies 0.49 eV above the valence-band top and 1.40 eV below the conduction-band bottom. (+1/0) lies 1.22 eV above the valence-band top and 0.67 eV below the conduction-band bottom. (0/−1) lies 1.34 eV above the valence-band top and 0.55 eV below the conduction-band bottom.", "Counting from the valence-band top, the study from r²SCAN's energies, in the same gap, has (+3/+2) at 0.11 eV; (+2/+1) at 0.49 eV; (+1/0) at 1.11 eV; (0/−1) at 1.32 eV.", "At a charge of +3, it has 4 P at 2.27 Å, where Zn had 4 P at 2.36 Å. At a charge of +2, with one unpaired electron and 66% of the atoms' spin on three P, it has 4 P at 2.28 to 2.35 Å, where Zn had 4 P at 2.36 Å. At a charge of +1, it has 4 P at 2.30 to 2.36 Å, where Zn had 4 P at 2.36 Å. At a charge of 0, with one unpaired electron and 61% of the atoms' spin on two P, it has 4 P at 2.23 to 2.61 Å, where Zn had 4 P at 2.36 Å, and lies 0.5 Å off the site. At a charge of −1, it has 3 P at 2.20 to 2.36 Å, where Zn had 4 P at 2.36 Å, and lies 0.7 Å off the site.", "That near the valence-band top, and at so high a charge, (+3/+2) may not lie in the gap at all, given the error of the correction for the cell's size.", "The charge 0 is stable by only 0.06 eV, which is within this method's error, so it may not be stable at all.", "The remaining notes are on the crystal's structure and ground state.", "Learned potentials relaxed some other structures of this formula and put them higher, and DFT didn't calculate them, so one may still be lower."]}, "run_times": {"this_property": ["Our DFT code, r²SCAN single point (8 atoms, 75 k-points): 3 s on 4 vCPUs (AMD EPYC).", "Our DFT code, HSE06 single point with band energies (8 atoms, 5×5×5 k-mesh, bands at 3 k-points): 34 s on 16 vCPUs (AMD EPYC).", "Our DFT code, r²SCAN single point with band energies (8 atoms, 147 k-points, bands at 4 k-points): 4 s on 4 vCPUs (AMD EPYC).", "Our DFT code, r²SCAN DFPT Γ-point phonons, permittivity and Born charges with their ground state (8 atoms, 5×5×5 k-mesh, 6×6×6 k-mesh for the field's response in a reduced basis): 2.2 min on 16 vCPUs (Intel Xeon).", "pydefect, finite-size charge corrections, 33 runs: 2 to 4 s each on 4 vCPUs, summing to 74 s.", "Its runs, timed or not, include those on the perfect crystal, and the semilocal search for the defect's structures."]}}